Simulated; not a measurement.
{"formula": "Mg3Zn5Ga6", "space_group": "Pmmn", "property": "relaxed structure and formation energy", "method": {"name": "r²SCAN", "program": "dft", "known_error": "On alloys and other crystals with few anions or none in our tests, it missed measured formation enthalpies by 0.05 eV per atom and volumes by 1.5% on average. Its competing phases and elements may have used any of our builds. Put on one zero, their energies agreed within 0.13 meV per atom in nine of ten, but about one magnetic run in fifty ended in another state."}, "notes": ["The hull is built from a list of measured and predicted phases of these elements, in the same method. Most of those were relaxed by a learned potential and then loosely by DFT, which in a few left the potential's cell as it was.", "The states at the Fermi level are averaged over about 0.1 eV.", "A label such as Mg1 counts that element's sites, in the structure's order.", "The formation energy is relative to hcp Mg, hcp Zn and α-Ga.", "Our list of phases has no other structure of this formula, so none was compared."], "caution": "Some of these results are doubtful; see the notes after them.", "structure": {"origin_choice": 2, "cell": {"a": 4.02, "b": 11.809, "c": 10.036}, "sites": [["Mg", "2a", 0.25, 0.25, 0.2648], ["Mg", "4e", 0.25, 0.5423, 0.2513], ["Zn", "2a", 0.25, 0.25, 0.7474], ["Zn", "4e", 0.25, 0.1015, 0.5374], ["Zn", "4e", 0.25, 0.617, 0.8727], ["Ga", "2b", 0.25, 0.75, 0.0773], ["Ga", "2b", 0.25, 0.75, 0.4342], ["Ga", "4e", 0.25, 0.0904, 0.9645], ["Ga", "4e", 0.25, 0.5986, 0.6263]], "relaxed_in": "r²SCAN", "before_relaxation": {"source": "a calculated one from the Alexandria database", "space_group": "Pmmn", "origin_choice": 2, "cell": {"a": 4.376, "b": 12.808, "c": 9.098}, "sites": [["Mg", "2a", 0.25, 0.25, 0.2436], ["Mg", "4e", 0.25, 0.5453, 0.2431], ["Zn", "2a", 0.25, 0.25, 0.7959], ["Zn", "4e", 0.25, 0.1462, 0.5319], ["Zn", "4e", 0.25, 0.5943, 0.8454], ["Ga", "2b", 0.25, 0.75, 0.0294], ["Ga", "2b", 0.25, 0.75, 0.3819], ["Ga", "4e", 0.25, 0.0908, 0.9834], ["Ga", "4e", 0.25, 0.5626, 0.5725]]}}, "values": {"formation_energy_eV_per_atom": -0.054, "energy_above_hull_meV_per_atom": 53, "cohesive_energy_eV_per_atom": 2.16, "band_gap_eV": 0.0, "states_at_fermi_level_per_eV_per_atom": 0.28, "unenhanced_sommerfeld_coefficient_mJ_per_K2_per_mol_of_atoms": 0.67, "density_g_per_cm3": 5.7, "volume_Å3_per_atom": 17.01, "magnetic_order": "none", "dimensions_of_bonding": 3, "is_polar": false, "nearest_neighbours_Å": {"Zn–Ga": 2.48, "Ga–Ga": 2.63, "Mg–Ga": 2.88, "Mg–Zn": 2.9}, "neighbours": {"Mg1": "6 Zn (4 at 2.90 and 2 at 3.25 Å), 4 Ga at 2.90 Å and 2 Mg at 3.45 Å", "Mg2": "7 Ga at 2.88 to 3.28 Å, 7 Zn at 3.00 to 3.34 Å and 1 Mg at 3.45 Å", "Zn1": "6 Ga (2 at 2.67, 2 at 2.71 and 2 at 2.88 Å), 2 Zn at 2.74 Å and 4 Mg at 3.17 Å [cuboctahedron]", "Zn2": "5 Ga (1 at 2.53, 2 at 2.60 and 2 at 2.68 Å), 1 Zn at 2.74 Å and 4 Mg (2 at 3.00, 1 at 3.25 and 1 at 3.34 Å) [2 more Zn at 3.22 Å]", "Zn3": "5 Ga at 2.48 to 2.62 Å, 4 Mg (2 at 2.90 and 2 at 3.02 Å) and 1 Zn at 3.14 Å", "Ga1": "4 Zn (2 at 2.59 and 2 at 2.67 Å), 4 Ga at 2.79 Å and 2 Mg at 3.01 Å", "Ga2": "2 Ga at 2.63 Å, 6 Zn (4 at 2.68 and 2 at 2.71 Å) and 2 Mg at 3.06 Å", "Ga3": "4 Zn (2 at 2.61, 1 at 2.62 and 1 at 2.88 Å), 4 Ga (2 at 2.79 and 2 at 3.02 Å) and 3 Mg (2 at 3.01 and 1 at 3.28 Å)", "Ga4": "4 Zn (1 at 2.48, 1 at 2.53 and 2 at 2.60 Å), 1 Ga at 2.63 Å and 4 Mg (2 at 2.88 and 2 at 2.90 Å)"}, "lowest_mixture_of_other_formulas": [{"formula": "Mg2Ga5", "space_group": "I4/mmm", "share_of_atoms": 0.523, "formation_energy_eV_per_atom": -0.137, "structure_is_from": "the Materials Project"}, {"formula": "Mg2Zn11", "space_group": "Pm-3", "share_of_atoms": 0.422, "formation_energy_eV_per_atom": -0.084, "structure_is_from": "the Materials Project"}, {"formula": "Ga", "share_of_atoms": 0.055}], "energy_above_that_mixture_meV_per_atom": 53}, "notes_on_the_results": {"notes": ["DFT reaches this structure both by itself and after a learned potential has taken the relaxation's first steps. No distortion of lower symmetry was looked for, except any that an order of spins or orbitals brings, so the crystal may be unstable against one.", "The crystal's relaxation moved far from the starting structure.", "No lower state came from starting with parallel spins."]}, "run_times": {"relaxation_and_ground_state": ["The learned potential PET-MAD, first guess at the structure, which DFT may not use (28 atoms): 14 s on 4 vCPUs (Intel Xeon).", "r²SCAN single point, 2 runs (28 atoms, 20 k-points, spin-polarised): 62 to 72 s each on 4 vCPUs (Intel Xeon).", "r²SCAN single point, 4 runs (28 atoms): from 17 s (84 k-points, spin-polarised, light settings) to 51 s (192 k-points) on 16 vCPUs (Intel Xeon), summing to 2.0 min.", "r²SCAN relaxation, 4 runs (28 atoms): from 30 s (40 k-points, 6 steps) to 71 s (192 k-points, 5 steps) on 16 vCPUs (Intel Xeon), summing to 3.4 min.", "r²SCAN single point with band energies (28 atoms, 96 k-points, bands at 117 k-points): 60 s on 16 vCPUs (Intel Xeon).", "Together these used 1.9 vCPU-hours."]}}